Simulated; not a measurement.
{"formula": "TeO2", "space_group": "P4_12_12", "property": "point defect", "of": {"defect": "O vacancy"}, "method": {"name": "HSE06 supercell at one k-point, with the atoms relaxed from where r²SCAN left them after a search in PBEsol, and corrected for its size, with r²SCAN's changes of energy in a larger supercell of 96 atoms", "program": "VASP 6.6.1, with our DFT code for the band gap and the permittivities, and pydefect 0.10.1 for the correction", "known_error": "Seven anion vacancies' levels were 0.5 eV from measured ones on average; those tests had no larger supercell and no relaxation in the hybrid."}, "notes": ["VASP then relaxed the perfect cell and seven of the defect's structures in HSE06, on the same lattice. The perfect cell's atoms moved by up to 0.03 Å, which gained 0.10 eV, and the defect's structures were given the same moves beforehand. The valence-band top is the perfect cell's highest level, moved by r²SCAN's step from its k-point to the true top, and the gap of 4.2 eV is HSE06's by our DFT code. These values leave out spin–orbit coupling, which narrows the ground state's gap by 0.09 eV.", "Only the nearest neighbours are listed, so longer bonds may be left out.", "The remaining notes are on the crystal's structure and ground state.", "The gap in r²SCAN is typically 20 to 30% too narrow, by our tests."], "caution": "Some of these results are doubtful; see the notes after them.", "structure": {"cell": {"a": 4.845, "c": 7.704}, "sites": [["Te", "4a", 0.0299, 0.0299, 0], ["O", "8b", 0.1389, 0.262, 0.184]], "relaxed_in": "r²SCAN", "starting_structure": "a calculated one from the Materials Project"}, "values": {"host_band_gap_eV": 4.16, "stable_charges": [2, 0], "further_charges_may_be_stable": true, "transition_levels": [{"charges": "+2/0", "above_valence_band_eV": 1.91, "below_conduction_band_eV": 2.25}]}, "ground_state": {"method": "r²SCAN", "program": "our DFT code", "energy_above_hull_meV_per_atom": 0, "magnetic_order": "none"}, "notes_on_the_results": {"notes": ["Charges from +2 to −4 were calculated, in a supercell of 48 atoms whose images lie 9.7 Å apart. There, at one mean-value k-point, away from Γ, VASP relaxed 27 defect structures with PBEsol, and then, with r²SCAN, the best at each charge that the defect held. A relaxation stops, often at its first step in the second functional, once it is predicted to gain under 4 meV more in the first or 8 meV in the second, and that gain is counted. One that runs out of steps may have up to 50 meV left. The size correction (after Kumagai and Oba) uses a static permittivity of 20 to 24 by axis. Each of two sites of O had its own search through the charges. The numbers here are for the site O, on which the defect costs least in r²SCAN, to within 0.1 eV, in mid-gap.", "The study in r²SCAN has these doubts. A charge more negative than −2 would be unusual for this defect, and isn't counted. Whether a charge more negative than 0 is stable isn't known, since that turns on an energy that this method can't give. The hybrid started only from its structures, so a level beside a charge of −4 isn't settled here either.", "With r²SCAN, VASP also relaxed the states that are stable or nearly so in a larger supercell, of 96 atoms whose images lie 12.4 Å apart, and corrected them likewise. That changed their energies by +0.05 eV at +2, +0.07 eV at +1, +0.08 eV at 0, +0.11 eV at −1, +0.19 eV at −2, +0.14 eV at −3 and +0.06 eV at −4. HSE06 wasn't run in that cell, and its energies at those charges are given the same changes.", "As the Fermi level rises through the gap, the defect's charge seems to go from +2 to 0, then −4. (+2/0) lies 1.91 eV above the valence-band top and 2.25 eV below the conduction-band bottom. It takes more than one electron at once (negative U), and there the charge +1 lies 0.11 eV higher. (0/−4) isn't settled, and came out 3.08 eV above the valence-band top and 1.07 eV below the conduction-band bottom. It takes more than one electron at once (negative U), and there the charge −1 lies 0.42 eV higher, −2 lies 0.16 eV higher and −3 lies 0.50 eV higher.", "Counting from the valence-band top, the study from r²SCAN's energies, in the same gap, has (+2/0) at 1.87 eV; (0/−4) at 3.06 eV. Not all of that study's levels are settled.", "At a charge of +2, its 2 nearest Te (at first 1.88 to 2.11 Å away) move by 0.2 to 0.7 Å outwards. At a charge of 0, its 2 nearest Te (at first 1.88 to 2.11 Å away) move by up to 0.2 Å inwards. At a charge of −4, one Te atom nearby moves 1.5 Å towards the site, and then has 1 O at 2.36 Å and 1 Te at 2.72 Å.", "At a charge of −2 it can rearrange, but the best such structure that was found misses being stable by 0.16 eV where it comes nearest: one Te atom nearby moves 1.1 Å towards the site, and then has 2 O at 1.95 to 2.10 Å.", "The defect's own relaxation in HSE06 gained 0.03 eV at +2, 0.01 eV at +1, 0.02 eV at 0, 0.02 eV at −1, 0.03 eV at −2, 0.03 eV at −3 and 0.04 eV at −4.", "The following capture's numbers are only for information, and aren't settled, since one of its two states isn't counted as stable. At a charge of +2 the defect can capture an electron from the conduction-band bottom, which frees 2.14 eV. The atoms then move, by 9.3 amu^½ Å in mass-weighted distance, and give 1.55 eV to phonons, so the emission peaks at 0.59 eV. Of that relaxation, 0.19 eV is the correction for the cell's size, mostly for the ions' polarisation beyond it. The motion and its forces are only those within the cell. By the forces that set off that motion, the phonons' mean energy is 29 meV, and so the Huang–Rhys factor is 53. That makes the band 0.50 eV wide at half its height in the cold, and 0.70 eV at 300 K. The two states' parabolas cross 0.06 eV up, which is the classical barrier to capture without light. Any error in HSE06's gap passes into these energies. This capture is at the level (+2/+1), 2.02 eV above the valence-band top and 2.14 eV below the conduction-band bottom. That isn't among the levels above, since the state at a charge of +1 misses being stable by 0.11 eV where it comes nearest. In that state, with one unpaired electron and 64% of the atoms' spin on one Te, its 2 nearest Te (at first 1.88 to 2.11 Å away) move by up to 0.2 Å outwards and 0.1 Å inwards.", "At a charge of −4 the defect has more electrons than its kind usually holds. The extra electrons may be trapped on the host's atoms beside it, and no run shows whether they would be lower if trapped far away.", "The levels on the other site are only for information, and are from r²SCAN's energies in the first supercell, counted from HSE06's valence-band top. On O it costs 0.05 eV less in mid-gap, and has (+2/0) at 1.84 eV. Another site is within 0.1 eV of the cheapest somewhere in the gap, and its acceptor level may differ from the reported site's by over 0.25 eV, so the real crystal may have both sites' levels.", "HSE06 often makes so wide a gap too narrow, by a few tenths of an eV or, in the widest, by over 2 eV, so levels may lie further from one edge or both than is given, and one just inside the true gap may be missed.", "Another form of this crystal is 1 meV per atom lower, so this one may be unstable to a distortion that this supercell can't hold.", "The remaining notes are on the crystal's structure and ground state.", "The crystal's relaxation began in space group P2_12_12_1 with 12 atoms in the primitive cell, and ended within 0.03 Å of the higher symmetry of space group P4_12_12."]}, "run_times": {"this_property": ["Our DFT code, r²SCAN single point, 2 runs (12 atoms): 14 s (75 k-points) and 18 s (216 k-points) on 4 vCPUs (AMD EPYC).", "Our DFT code, HSE06 single point with band energies (12 atoms, 32 k-points, bands at 3 k-points): 34 s on 16 vCPUs (AMD EPYC).", "Our DFT code, r²SCAN single point with band energies (12 atoms, 96 k-points, bands at 4 k-points): 7 s on 4 vCPUs (AMD EPYC).", "Our DFT code, r²SCAN DFPT Γ-point phonons, permittivity and Born charges with their ground state (12 atoms, 75 k-points, further k-points of its own for the field's response): 28 s on 16 vCPUs (AMD EPYC).", "pydefect, finite-size charge corrections, 42 runs: 1 to 4 s each on 4 vCPUs (AMD EPYC), summing to 90 s.", "Its runs, timed or not, include those on the perfect crystal, and the semilocal search for the defect's structures."]}}